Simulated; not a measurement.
{"formula": "Ge", "crystal": "Ge", "space_group": "Fd-3m", "property": "how much a point defect lowers the lattice thermal conductivity", "of": {"defect": "H between the atoms", "charge": -1, "unpaired_electrons": 0, "masses_amu": {"H": 1.0}, "1e20_per_cm3_as_percent_of_the_atoms": 0.23}, "series": ["Defects between the atoms in Ge, at a charge of −1, as scatterers of heat", "H between the atoms in Ge, at each charge, as a scatterer of heat", "H between the atoms in different crystals, at a charge of −1, as a scatterer of heat"], "method": {"programs": "VASP 6.6.1 for the forces, phono3py 4.13 for three-phonon scattering and the Boltzmann equation, FourPhonon 1.3 for four-phonon scattering, and our own scripts for the sum over the three lowest branches, isotope scattering (by Tamura's formula), relaxations, force constants and T-matrix", "steps": ["The defect's spin and starting structure were taken from a separate search of ours in VASP, among several structures. By that search's energies in r²SCAN, set against HSE06's band edges, this is its stable charge for Fermi levels from 0.42 to 0.76 eV above the valence-band top, in a gap of 0.76 eV.", "It was relaxed in r²SCAN in supercells of 64 and 216 sites, and from r²SCAN's structure in HSE06 and in PBEsol in 64, each at that method's own lattice constants, in a uniform background charge. Since one k-point can distort a defect in the small supercell, r²SCAN relaxed it there with 4 symmetric ones, and the force that one alone then leaves was taken out of the other two methods' relaxations. Its distances and stretching constants are given for the large supercell in r²SCAN, and for the small one in the other two.", "In each of those, force constants were calculated for the guest and its first neighbours, and for any far-moved or spin-bearing atoms and their neighbours, by moves of ±0.02 Å, with symmetry used for equivalent atoms. HSE06 and PBEsol take the change from the small supercell to the large one from r²SCAN. Further out, to about 11 Å, the change in the force constants comes from the defect's strain and the pure crystal's third-order constants.", "Each phonon's rate of scattering is the T-matrix's, which holds to all orders for one defect in an endless crystal (after Mingo and others, 2010). It's averaged over the defect's orientations, multiplied by the concentration, and added to the phonon's other rates. A rate that is given for a frequency is a weighted mean over the phonons within about 12% of it, each scaled to it as the fourth power (or within about 20% and as the square, for the pure crystal's). So near a sharp resonance it can be far from the rate at that very frequency. Mass and bonds interfere, so their separate parts don't add up to the whole. A resonance here is a frequency at which one scattering channel's phase shift rises through an odd multiple of π/2, where that channel scatters as strongly as it can. It may be sharp or very broad, and is counted only if the shift goes on by at least 0.1π before it falls back. The shifts are found with the crystal's spectrum smoothed over about 0.2% of its highest frequency, so a resonance that needs a sharper feature of that spectrum, such as a flat band's edge, isn't counted. In 200 tests on coarser grids of frequencies and wavevectors, 96% gave the same result within 3%. In the others the lowest resonance moved by up to 60%, or was found on only one grid.", "The pure crystal was relaxed in each method, at 0 K and with no thermal expansion. HSE06's was relaxed in r²SCAN with the hybrid's change in the forces and stress added, as found in a supercell of 64 atoms.", "Its harmonic force constants come from moving each atom by ±0.02 Å, in r²SCAN in a supercell of 216 atoms. HSE06's and PBEsol's are those, plus the method's own difference from r²SCAN in 64 atoms. Each supercell has one k-point, away from Γ, and a cutoff of 420 eV. The host's Ge has its d shell in the PAW core.", "Its third- and fourth-order constants were fitted to the forces in small, randomly shaken supercells, in r²SCAN and in PBEsol. HSE06 has no fit of its own. It takes r²SCAN's, with the third order multiplied by 1.01, the ratio of the two methods' cubic forces in one shaken supercell.", "The conductivity is the lattice's alone, with three-phonon, four-phonon and natural isotope scattering, and is a mean over directions unless one is named. Relaxation times were summed over a mesh of 29,791 wavevectors, except in the three lowest branches, which our own script summed over 6,000 distinct ones that crowd towards Γ. There the three- and four-phonon rates are interpolated, with the three-phonon ones near Γ calculated on meshes two and four times as fine. For longer waves than were calculated, both are taken to fall as the square of the frequency. What the full solution of the Boltzmann equation adds to the relaxation times' result was taken from a mesh of 9,261 wavevectors, and the tunnelling between branches was added."], "known_error": "This method missed our pass mark against measurements at 300 K. For 11 impurities that give few free carriers, r²SCAN's added thermal resistivity is typically off by a factor of 1.6, either way, where the mark was 1.5. The worst three are off by 2.5 to 3, and the conductivity itself typically by 22%. Of 21 pairs of their samples that differ clearly, 15 are in the right order. A twelfth impurity gave no result. No interstitial is in that check. It's much worse for dopants that give free carriers. For five in Si, 3C-SiC and GaN, the measured added resistivity is typically four times r²SCAN's, and can be far more, probably because the carriers' own scattering is left out. So these values aren't those of a crystal with that many free carriers. The change in the force constants is cut off beyond the nearest atoms, in every method alike. Against r²SCAN's own forces for a frozen sound wave, on ten dopants, that put the bonds' part of the scattering off by about 10% in the middle of the acoustic band, and by a typical factor of 1.5 (2.7 at worst) at the lowest frequencies tested, either way. Against published calculations of 12 defects, r²SCAN's added resistivity is within 40% for nine. For three shallow dopants it's about two to four times smaller than theirs, which we haven't explained."}, "results": {"r²SCAN": {"mean_conductivity_at_300_K_without_free_carriers_W_per_m_K": {"pure": 57.9, "1e17 per cm³": 57.9, "1e18 per cm³": 57.6, "1e19 per cm³": 55.0, "1e20 per cm³": 42.0, "1e21 per cm³": 20.0}, "defects_per_cm3_that_lower_it_by": {"a tenth": 2.2e+19, "half": 3.8e+20}, "with_1e20_defects_per_cm3": {"fall_at_300_K_percent": 28, "added_thermal_resistivity_at_300_K_m_K_per_kW": 6.6, "conductivity_at_300_K_with_part_of_the_scattering_W_per_m_K": {"the change of the bonds alone, as if the guest had no mass": 42.0}, "other_conductivities_W_per_m_K": {"at 200 K": {"pure": 90.7, "with_defects": 60.2}, "at 400 K": {"pure": 42.4, "with_defects": 32.5}, "at 600 K": {"pure": 27.0, "with_defects": 22.3}, "with boundaries that limit free paths to 20 nm, at 300 K": {"pure": 8.64, "with_defects": 7.37}, "with boundaries that limit free paths to 100 nm, at 300 K": {"pure": 19.9, "with_defects": 14.7}, "with boundaries that limit free paths to 1000 nm, at 300 K": {"pure": 37.5, "with_defects": 25.4}}, "below_which_half_of_the_heat_is_carried_by_relaxation_times_at_300_K": {"frequency_THz": {"pure": 1.7}, "free_path_nm": {"pure": 270}}, "mean_scattering_rates_of_phonons_at_300_K_per_ns": {"0.5 THz": {"by_the_defects": 0.019, "by_their_bonds_alone": 0.019, "in_the_pure_crystal": 0.72}, "1 THz": {"by_the_defects": 0.38, "by_their_bonds_alone": 0.38, "in_the_pure_crystal": 3.2}, "1.5 THz": {"by_the_defects": 4.4, "by_their_bonds_alone": 4.4, "in_the_pure_crystal": 8.7}, "2 THz": {"by_the_defects": 42, "by_their_bonds_alone": 42, "in_the_pure_crystal": 21}, "3 THz": {"by_the_defects": 25, "by_their_bonds_alone": 25, "in_the_pure_crystal": 58}, "4 THz": {"by_the_defects": 15, "by_their_bonds_alone": 15, "in_the_pure_crystal": 55}}}, "lowest_resonance": {"frequency_THz": 4.6}, "the_guest's_neighbours": [{"to": "1 Ge", "distance_Å": 1.67, "stretching_constant_eV_per_Å2": 5.4}, {"to": "3 Ge", "distance_Å": 2.57, "stretching_constant_eV_per_Å2": -0.3}, {"to": "3 Ge", "distance_Å": 2.8, "stretching_constant_eV_per_Å2": 0.9}, {"to": "3 Ge", "distance_Å": 2.97, "stretching_constant_eV_per_Å2": 0.1}], "principal_stiffnesses_against_moving_that_atom_alone_eV_per_Å2": {"H": [2.0, 2.0, 7.7]}}, "HSE06": {"mean_conductivity_at_300_K_without_free_carriers_W_per_m_K": {"pure": 63.6, "1e17 per cm³": 63.6, "1e18 per cm³": 63.2, "1e19 per cm³": 59.9, "1e20 per cm³": 44.9, "1e21 per cm³": 20.9}, "defects_per_cm3_that_lower_it_by": {"a tenth": 1.9e+19, "half": 3.4e+20}, "with_1e20_defects_per_cm3": {"fall_at_300_K_percent": 29, "added_thermal_resistivity_at_300_K_m_K_per_kW": 6.6, "conductivity_at_300_K_with_part_of_the_scattering_W_per_m_K": {"the change of the bonds alone, as if the guest had no mass": 44.9}, "other_conductivities_W_per_m_K": {"at 200 K": {"pure": 99.6, "with_defects": 64.1}, "at 400 K": {"pure": 46.5, "with_defects": 34.8}, "at 600 K": {"pure": 29.7, "with_defects": 24.0}, "with boundaries that limit free paths to 20 nm, at 300 K": {"pure": 8.86, "with_defects": 7.51}, "with boundaries that limit free paths to 100 nm, at 300 K": {"pure": 20.7, "with_defects": 15.0}, "with boundaries that limit free paths to 1000 nm, at 300 K": {"pure": 39.8, "with_defects": 26.0}}, "below_which_half_of_the_heat_is_carried_by_relaxation_times_at_300_K": {"frequency_THz": {"pure": 1.7}, "free_path_nm": {"pure": 320}}, "mean_scattering_rates_of_phonons_at_300_K_per_ns": {"0.5 THz": {"by_the_defects": 0.02, "by_their_bonds_alone": 0.02, "in_the_pure_crystal": 0.64}, "1 THz": {"by_the_defects": 0.4, "by_their_bonds_alone": 0.4, "in_the_pure_crystal": 2.8}, "1.5 THz": {"by_the_defects": 5.0, "by_their_bonds_alone": 5.0, "in_the_pure_crystal": 8.0}, "2 THz": {"by_the_defects": 44, "by_their_bonds_alone": 44, "in_the_pure_crystal": 18}, "3 THz": {"by_the_defects": 26, "by_their_bonds_alone": 26, "in_the_pure_crystal": 58}, "4 THz": {"by_the_defects": 17, "by_their_bonds_alone": 17, "in_the_pure_crystal": 53}}}, "lowest_resonance": {"frequency_THz": 1.9}, "the_guest's_neighbours": [{"to": "1 Ge", "distance_Å": 1.68, "stretching_constant_eV_per_Å2": 4.8}, {"to": "3 Ge", "distance_Å": 2.56, "stretching_constant_eV_per_Å2": -0.4}, {"to": "3 Ge", "distance_Å": 2.8, "stretching_constant_eV_per_Å2": 0.8}, {"to": "3 Ge", "distance_Å": 2.96, "stretching_constant_eV_per_Å2": 0.1}], "principal_stiffnesses_against_moving_that_atom_alone_eV_per_Å2": {"H": [2.1, 2.1, 7.5]}}, "PBEsol": {"mean_conductivity_at_300_K_without_free_carriers_W_per_m_K": {"pure": 48.4, "1e17 per cm³": 48.4, "1e18 per cm³": 48.2, "1e19 per cm³": 46.0, "1e20 per cm³": 35.8, "1e21 per cm³": 17.8}, "defects_per_cm3_that_lower_it_by": {"a tenth": 2.3e+19, "half": 4.4e+20}, "with_1e20_defects_per_cm3": {"fall_at_300_K_percent": 26, "added_thermal_resistivity_at_300_K_m_K_per_kW": 7.3, "conductivity_at_300_K_with_part_of_the_scattering_W_per_m_K": {"the change of the bonds alone, as if the guest had no mass": 35.8}, "other_conductivities_W_per_m_K": {"at 200 K": {"pure": 77.1, "with_defects": 52.2}, "at 400 K": {"pure": 35.0, "with_defects": 27.3}, "at 600 K": {"pure": 21.8, "with_defects": 18.2}, "with boundaries that limit free paths to 20 nm, at 300 K": {"pure": 7.3, "with_defects": 6.19}, "with boundaries that limit free paths to 100 nm, at 300 K": {"pure": 16.0, "with_defects": 11.8}, "with boundaries that limit free paths to 1000 nm, at 300 K": {"pure": 30.3, "with_defects": 20.8}}, "below_which_half_of_the_heat_is_carried_by_relaxation_times_at_300_K": {"frequency_THz": {"pure": 1.4}, "free_path_nm": {"pure": 370}}, "mean_scattering_rates_of_phonons_at_300_K_per_ns": {"0.5 THz": {"by_the_defects": 0.026, "by_their_bonds_alone": 0.025, "in_the_pure_crystal": 0.77}, "1 THz": {"by_the_defects": 0.56, "by_their_bonds_alone": 0.55, "in_the_pure_crystal": 3.5}, "1.5 THz": {"by_the_defects": 15, "by_their_bonds_alone": 14, "in_the_pure_crystal": 12}, "2 THz": {"by_the_defects": 50, "by_their_bonds_alone": 49, "in_the_pure_crystal": 34}, "3 THz": {"by_the_defects": 30, "by_their_bonds_alone": 30, "in_the_pure_crystal": 80}, "4 THz": {"by_the_defects": 36, "by_their_bonds_alone": 35, "in_the_pure_crystal": 99}}}, "lowest_resonance": {"frequency_THz": 1.9}, "the_guest's_neighbours": [{"to": "1 Ge", "distance_Å": 1.71, "stretching_constant_eV_per_Å2": 4.0}, {"to": "3 Ge", "distance_Å": 2.56, "stretching_constant_eV_per_Å2": -0.4}, {"to": "3 Ge", "distance_Å": 2.83, "stretching_constant_eV_per_Å2": 0.7}, {"to": "3 Ge", "distance_Å": 2.95, "stretching_constant_eV_per_Å2": 0.1}], "principal_stiffnesses_against_moving_that_atom_alone_eV_per_Å2": {"H": [1.6, 1.6, 6.3]}}}, "agreement": "At 300 K, 1e20 of these defects per cm³ lower the mean conductivity by 28% in r²SCAN, 29% in HSE06 and 26% in PBEsol. So the methods agree closely on the added resistivity, whose largest value is 1.11 times the smallest. The lowest resonance is at 4.6 THz in r²SCAN, 1.9 THz in HSE06 and 1.9 THz in PBEsol.", "structure": {"host": {"cell_in_Å": {"r²SCAN": {"a": 5.68}, "HSE06": {"a": 5.675}, "PBEsol": {"a": 5.701}}, "sites_in_r²SCAN": [["Ge", "8a", 0.125, 0.125, 0.125]], "origin_choice": 2, "starting_structure": "a measured one from the Crystallography Open Database"}, "the_guest's_place_in_r²SCAN_as_fractions_of_the_cell": [0.648, 0.148, 0.148], "nearby_atoms_in_r²SCAN_in_Å_from_the_guest_with_x_along_a_and_y_in_the_plane_of_a_and_b": [["H", 0.0, 0.0, 0.0], ["Ge", 0.96, 0.97, 0.97], ["Ge", 1.31, -1.56, -1.56], ["Ge", -1.57, -1.56, 1.31], ["Ge", -1.57, 1.31, -1.56], ["Ge", 2.79, -0.18, -0.18], ["Ge", -0.18, -0.18, 2.79], ["Ge", -0.18, 2.79, -0.18], ["Ge", -0.13, -2.96, -0.13], ["Ge", -0.13, -0.13, -2.96], ["Ge", -2.96, -0.13, -0.13]]}, "notes": {"on all the methods": ["These values are for this defect alone, spread at random, with no clusters or precipitates. The higher concentrations may be far more than the crystal can dissolve.", "A charged defect comes with free carriers or with other defects that balance its charge, and their own scattering is left out, as is any heat that carriers conduct. For a shallow dopant, the free carriers can scatter more than the dopant does.", "Spin–orbit coupling is left out.", "In r²SCAN, the added resistivity at 1e20 per cm³ changes by 1.9% without the finest mesh of wavevectors, by relaxation times.", "In the small supercell, one k-point leaves a force of up to 0.18 eV/Å in r²SCAN on the structure that was relaxed with several. So the defect feels its periodic images strongly there, and the other methods' differences from r²SCAN are less sure.", "The pure crystal's band gap closes, or nearly so, at Γ in PBEsol. The supercells' k-points avoid Γ, and have a gap.", "The pure crystal's own force constants and scattering rates were calculated once beforehand, in 178 core-hours, which the runs below leave out.", "VASP prints its BRMIX warning once in a charged cell's first, rough run, since that starts from neutral atoms' density. That one is harmless."], "on r²SCAN": ["Left free, it lost some of the symmetry of r²SCAN's structure in the small supercell, but gained only 1 meV by that. The single k-point lacks that symmetry too and is the likely cause, so it was relaxed again with the symmetry held, and that is the structure used."], "on PBEsol": ["Its highest filled level lies only 0.38 eV below the lowest empty one of that spin. The force constants are sensitive to that gap, and phonons may also scatter by exciting the electrons, which is left out.", "Left free, it lost some of the symmetry of r²SCAN's structure in the small supercell, but gained only 1 meV by that. The single k-point lacks that symmetry too and is the likely cause, so it was relaxed again with the symmetry held, and that is the structure used."]}, "run_times": ["r²SCAN relaxation in VASP, 3 runs (65 to 217 atoms): 334 to 975 s each on 32 vCPUs (AMD EPYC, Intel Xeon).", "r²SCAN relaxation in VASP (65 atoms): 58 s on 16 vCPUs (Intel Xeon).", "r²SCAN force constants in VASP (65 atoms): 1,158 s on 16 vCPUs (AMD EPYC).", "the change in the force constants, and the supercell's stability, 4 runs: 1 to 2 s each on 4 vCPUs (AMD EPYC, Intel Xeon).", "r²SCAN force constants in VASP, 6 runs (217 atoms): 948 to 2,864 s each on 32 vCPUs (AMD EPYC, Intel Xeon).", "the T-matrix, and the Boltzmann equation in phono3py, 3 runs: 312 to 434 s each on 16 vCPUs (AMD EPYC).", "the scattering's phase shifts, for any resonances, 3 runs: 69 to 78 s each on 16 vCPUs (AMD EPYC, Intel Xeon).", "HSE06 relaxation in VASP (65 atoms): 348 s on 16 vCPUs (AMD EPYC).", "HSE06 force constants in VASP, 2 runs (65 atoms): 1,056 to 2,885 s each on 16 vCPUs (AMD EPYC, Intel Xeon).", "PBEsol relaxation in VASP, 2 runs (65 atoms): 91 to 111 s each on 16 vCPUs (AMD EPYC).", "PBEsol force constants in VASP (65 atoms): 373 s on 16 vCPUs (AMD EPYC)."]}